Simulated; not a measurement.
{"formula": "Y8RhGa2", "space_group": "C2/m", "property": "orbital make-up of the electronic states", "method": {"name": "r²SCAN, with Löwdin's projections of the states", "program": "our DFT code", "known_error": "In our tests on 61 crystals, our DFT code and VASP agreed within 0.05 eV on a centre and 1 point on a share nine times in ten, but another choice of orbitals often changes a share by 10 to 60% of itself, and typically moves a centre by 0.1 eV, or by 0.3 for an early metal's d and 0.7 for a metal's p."}, "notes": ["Our DFT code projects the states on free atoms' orbitals, made orthogonal by Löwdin's method, and our own script averages over energy, so counts and shares are approximate.", "A shell's centre is the mean energy of the middle 80% of its filled states, over all its element's atoms, and its marks are the means around their 10% and 90% points. Its count includes its share of the bonds, so a formally empty shell has one too.", "Energies are from the Fermi level, and states are counted down to −12 eV, or −17 for Y 4d, Ga 4s and Ga 4p. A shell may have gaps between its marks, so its centre is a mean and needn't be a level. Weight in a distant band can pull a mark far out, and the centre too.", "Densities of states are of both spins, and are converged to about 5%, except beside narrow peaks and in dips. Those at the Fermi level are averaged over about 0.1 eV, so beside a steep edge they take in its tail.", "The rest of the states lies in shells that aren't named, such as most elements' outer s, or in no orbital, as between the atoms. Most metals' empty p shells aren't projected on, so their neighbours' counts and shares take in part of that weight.", "The d shell of Y is wide enough to take in part of the neighbours' states, so its weight in the filled states and at the Fermi level can be too high."], "values": {"filled_shells": {"Y 4d": {"electrons_per_atom": 2.0, "centre_eV": -1.37, "lower_mark_eV": -3.6, "upper_mark_eV": -0.2}, "Rh 4d": {"electrons_per_atom": 8.4, "centre_eV": -2.68, "lower_mark_eV": -3.0, "upper_mark_eV": -2.0}, "Ga 4s": {"electrons_per_atom": 1.2, "centre_eV": -6.28, "lower_mark_eV": -6.8, "upper_mark_eV": -4.6}, "Ga 4p": {"electrons_per_atom": 2.6, "centre_eV": -1.69, "lower_mark_eV": -3.1, "upper_mark_eV": -0.5}}, "states_at_the_fermi_level_per_eV_per_atom": 0.7, "mean_states_per_eV_per_atom_in_ranges_from_the_fermi_level": {"−1.5 to 0 eV": 0.86, "−0.3 to 0 eV": 0.92, "0 to 0.3 eV": 0.84, "0 to 1.5 eV": 1.03}, "shares_at_the_fermi_level_percent": {"Y 4d": 78, "Ga 4p": 7, "Rh 4d": 3, "the rest": 10}, "states_at_the_fermi_level_per_eV_per_atom_of_its_element": {"Y 4d": 0.75, "Rh 4d": 0.26, "Ga 4s": 0.014, "Ga 4p": 0.28}}, "structure": {"cell": {"a": 18.713, "b": 4.91, "c": 6.613, "beta": 103.51}, "sites": [["Y", "4i", 0.0887, 0, 0.4546], ["Y", "4i", 0.1538, 0, 0.9864], ["Y", "4i", 0.2883, 0, 0.6709], ["Y", "4i", 0.4739, 0, 0.2115], ["Rh", "2a", 0, 0, 0], ["Ga", "4i", 0.3157, 0, 0.2456]], "relaxed_in": "r²SCAN", "starting_structure": "a calculated one from the Alexandria database"}, "ground_state": {"method": "r²SCAN", "program": "our DFT code", "energy_above_hull_meV_per_atom": 80, "magnetic_order": "none"}, "notes_on_the_results": {"notes": ["Within 1.5 eV of the Fermi level the density of states, per eV and atom and averaged over about 0.1 eV, is highest (1.26) at +1.00 eV. Within 1.5 eV of the Fermi level it is lowest (0.64) at −1.25 eV."]}, "run_times": {"this_property": ["Our DFT code, r²SCAN single point with density of states (11 atoms, 384 k-points, 1,960-point k-mesh for the density of states): 78 s on 16 vCPUs (AMD EPYC)."]}}